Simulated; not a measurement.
{"formula": "Hf2N2Se", "space_group": "P6_3/mmc", "property": "point defect", "of": {"defect": "interstitial Se"}, "method": {"name": "r²SCAN supercell at one k-point, searched from several starting structures in PBEsol, corrected for its size, and set against HSE06's band edges", "program": "VASP 6.6.1, with our DFT code for the band edges and the permittivity, and pydefect 0.10.1 for the correction"}, "notes": ["Charges from +4 to −2 were calculated, in a supercell of 70 atoms whose images lie 9.6 Å apart. There, at one mean-value k-point, away from Γ, VASP relaxed 32 defect structures with PBEsol, and then, with r²SCAN, the best at each charge that the defect held. A relaxation stops, often at its first step in the second functional, once it is predicted to gain under 4 meV more in the first or 8 meV in the second, and that gain is counted. One that runs out of steps may have up to 50 meV left. The size correction (after Kumagai and Oba) uses a static permittivity of 18 to 28 by axis.", "N₂ is taken as no richer than at 1000 K and 1 bar, and all else is at 0 K.", "Each charge's spin was chosen at a k-point that splits degenerate levels, and in PBEsol unless another came close there, so a higher one may be the true one. Only its likeliest places were calculated, so a lower one may have been missed. Only the nearest neighbours are listed, so longer bonds may be left out."], "caution": "Some of these results are doubtful; see the notes after them.", "values": {"host_band_gap_eV": 1.47, "stable_charges": [2, 0], "further_charges_may_be_stable": true, "transition_levels": [{"charges": "+2/0", "above_valence_band_eV": 0.66, "below_conduction_band_eV": 0.81}], "formation_energy_with_fermi_level_at_valence_band_top_eV": {"+3": 5.28, "+2": 5.01, "+1": 5.73, "0": 6.32}, "formation_energy_with_fermi_level_in_mid_gap_eV": 6.32, "growth_for_these_energies": {"favours_the_defect": "most", "chemical_potentials_from_elements_at_0_K_eV": {"Se": -0.64}, "in_equilibrium_with": ["N₂ gas at 1000 K and 1 bar", "solid HfSe₂ from the Materials Project"]}, "opposite_growth": {"chemical_potentials_from_elements_at_0_K_eV": {"Se": -1.8}, "in_equilibrium_with": ["solid HfN from OQMD"], "adds_to_formation_energy_eV": 1.17}, "capture_of_a_carrier": {"charge_before": 2, "captures": "electron", "zero_phonon_line_eV": 0.75, "relaxation_energy_eV": 0.9, "mean_phonon_energy_meV": null, "huang_rhys_factor": null, "classical_barrier_to_nonradiative_capture_eV": null, "emission_peak_if_radiative_eV": null, "emission_width_at_300_K_eV": null}}, "structure": {"cell": {"a": 3.616, "c": 13.185}, "sites": [["Hf", "4f", "1/3", "2/3", 0.0981], ["N", "4f", "1/3", "2/3", 0.5659], ["Se", "2b", 0, 0, 0.25]], "relaxed_in": "r²SCAN", "starting_structure": "a calculated one from the Open Quantum Materials Database"}, "ground_state": {"method": "r²SCAN", "program": "our DFT code", "energy_above_hull_meV_per_atom": 0, "magnetic_order": "none"}, "notes_on_the_results": {"notes": ["Aligned by the mean electrostatic potential, HSE06's valence-band top lies 0.32 eV below r²SCAN's, and its conduction-band bottom 0.20 eV above r²SCAN's, whose gap is 0.95 eV with the supercell's settings. These values leave out spin–orbit coupling, which narrows the ground state's gap by 0.04 eV. Unless it is said below, a deep level stays put while those edges move, so its depth changes by that edge's shift.", "The level (+2/0) takes more than one electron at once, but there the charge +1 lies 0.07 eV higher, so near that a negative U isn't shown.", "At a charge of 0, it has 2 Se at 2.26 to 2.70 Å and 2 Hf at 2.58 Å, and one Se atom has moved 1.2 Å away from it. At a charge of +2, it has 3 Se at 2.47 Å and 2 Hf at 2.48 Å.", "From its element at 0 K, whatever else that would form, it costs 0.64 eV less.", "At a charge of +2 the defect can capture an electron from the conduction-band bottom, which frees 0.75 eV. The atoms then rearrange, by 33.5 amu^½ Å in mass-weighted distance, and give 0.90 eV to phonons, which is more than that, so it gives off no light. Of that relaxation, 0.09 eV is the correction for the cell's size, mostly for the ions' polarisation beyond it. The motion and its forces are only those within the cell. An atom moves by 1.5 Å or more, so that distance is too long if a like site lies nearer. By the forces that set off that motion, the phonons' mean energy is 12 meV, and so the Huang–Rhys factor is 73. The two states' parabolas cross 0.01 eV up, which is the classical barrier to capture without light. Any error in HSE06's gap passes into these energies. This capture is at the level (+2/+1), 0.72 eV above the valence-band top and 0.75 eV below the conduction-band bottom. That isn't among the levels above, since the state at a charge of +1 misses being stable by 0.07 eV where it comes nearest. In that state, with one unpaired electron and 52% of the atoms' spin on two Se, it has 2 Se at 2.25 to 2.57 Å and 2 Hf at 2.51 Å, and one Se atom has moved 0.9 Å away from it. One pair of parabolas doesn't describe so long a move, so the phonons' energy, the Huang–Rhys factor and the barrier can't be trusted. In our tests in GaN, this method's emission peaks were 0.15 to 0.9 eV too low.", "With the Fermi level at the valence-band top, the formation energy is 6.27 eV at a charge of +4, 10.01 eV at −1 and 10.93 eV at −2. By these runs those charges are never stable, and in a larger cell the defect may not keep them.", "The remaining notes are on the crystal's structure and ground state.", "An estimate puts this formula's other structure higher. It rests on a stored DFT result in VASP's r²SCAN+rVV10, shifted by a fit to the scale of our DFT code's r²SCAN. Only the shift depends on a structure that a learned potential relaxed.", "At its size, the gap in r²SCAN is typically 20 to 40% too narrow, by our tests, and can be under half the real one."], "on_the_method": {"known_error": "This sort of defect wasn't checked systematically, but donors' levels deeper than 0.1 eV were 0.4 eV from measured ones on average, and anion vacancies' 0.6 eV; formation energies were 0.5 eV off for Schottky and Frenkel pairs, nearly all in halides, and a like calculation of neutral oxygen vacancies was 0.8 eV off."}}, "run_times": {"this_property": ["Our DFT code, r²SCAN single point (10 atoms, 98 k-points): 5 s on 4 vCPUs (AMD EPYC).", "Our DFT code, HSE06 single point with band energies (10 atoms, 128 k-points, bands at 1 k-point): 47 s on 16 vCPUs (AMD EPYC).", "Our DFT code, r²SCAN single point with band energies (10 atoms, 192 k-points, bands at 4 k-points): 5 s on 4 vCPUs (AMD EPYC).", "Our DFT code, r²SCAN DFPT Γ-point phonons, permittivity and Born charges with their ground state (10 atoms, 128 k-points, further k-points of its own for the field's response): 25 s on 16 vCPUs (AMD EPYC).", "pydefect, finite-size charge corrections, 33 runs: 2 to 3 s each on 4 vCPUs, summing to 82 s.", "Its runs, timed or not, include those on the perfect crystal, and any on an element, but not those behind its hull of competing phases."]}}